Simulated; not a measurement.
{"material": "amorphous Sn₆₆Zn₂₉Si₅ oxide", "family": "amorphous oxide semiconductors", "design": {"base": "Sn", "second": "Si", "second_percent": 5, "third": "Zn", "third_percent": 29, "fourth": null, "fourth_percent": 0}, "nominal_atomic_percent": {"O": 63.1, "Si": 1.85, "Sn": 24.35, "Zn": 10.7}, "method": "One cell of this glass, which learned potentials quenched from the melt and DFT then relaxed. One cell's values scatter about the glass's. Springs kept the hot anions from pairing. So fast a quench leaves more disorder than a real glass has, and the composition may really crystallise or unmix. VASP then calculated the cells in r²SCAN+rVV10 at one k-point, without spin. A cell counts as relaxed if no force is over 0.15 eV/Å. A learned potential proposes how the ions follow a strain or a field, and directions in which it slides are pinned. That can leave one cell's modulus a fifth too high. The moduli are Voigt's averages, an upper bound. Neighbours are counted within 1.32 times the cation's usual distance to its three nearest anions, and their means are over the cations. The mean bond length averages each kind of bond's median. The formation energy is from the elements' crystals and molecules, whose runs had their own cutoff and k-meshes, with no correction. The electrons' responses are plain r²SCAN's. ε∞ is from our DFT code, by perturbation theory on a 3×3×3 mesh, with the cells as VASP had relaxed them. The ions' part of κ is VASP's, with Born charges from a finite field at one k-point. The spectrum is VASP's, of independent electrons on a 3×3×3 mesh, with the empty bands raised by HSE06's shift. Tauc's line is fitted where α is 30,000 to 200,000 per cm, and no gap is given where it ends well below the cells' lowest transitions. The index is at 633 nm, from our DFT code's ε∞, with that spectrum's dispersion.", "check_against_measurements": {"summary": "Against measurements on dense films and bulk glasses of oxides and oxynitrides, this method's mean error, and its root-mean-square error in a change, were: density 1% low and 5% (45 cases); Young's modulus 18% low and 21% (29 cases); index 1% high and 3% (34 cases); dielectric constant κ 3% low and 37% (76 cases); Tauc gap 13% low and 23% (31 cases, and 1 with no value). Over amorphous materials of all sorts, they were 1% high and 2% for 50 bond lengths, and 1% high and 13% for 53 coordination numbers. No formation energy or thermal conductivity was compared. Those cases had ε∞ from VASP's finite field at one k-point, so the index and κ with our DFT code's ε∞ haven't been compared with measurements.", "properties": {"density": {"bar": "met", "least_change_taken_as_resolved": "12%"}, "Young's modulus": {"bar": "missed, with an error in a change of 21% (23% among films), against a bar of 11% and 64% for predicting no change", "least_change_taken_as_resolved": "26%"}, "refractive index": {"bar": "missed, with an error in a change of 4.1% among films, against a bar of 3.5% and 19% for predicting no change", "least_change_taken_as_resolved": "7%"}, "dielectric constant κ": {"bar": "missed, with an error in a change of 37% (45% among films), against a bar of 15% and 90% for predicting no change", "least_change_taken_as_resolved": "57%"}, "mean bond length": {"bar": "missed, with an error in a change of 2.7% among films, against a bar of 2% and 22% for predicting no change", "least_change_taken_as_resolved": "4%"}, "mean coordination number": {"bar": "missed, with an error in a change of 13% (15% among films), against a bar of 10% and 69% for predicting no change", "least_change_taken_as_resolved": "17%"}}}, "atoms_in_the_cell": {"O": 63, "Si": 2, "Sn": 24, "Zn": 11}, "density_g_per_cm3": 6.363, "youngs_modulus_gpa": 139.467, "mean_coordination": 5.459, "mean_bond_length_angstrom": 2.045, "formation_energy_ev_per_atom": -1.812, "static_dielectric_constant": 13.525, "refractive_index": 2.11, "tauc_gap_ev": 2.351, "bulk_modulus_gpa": 135.271, "shear_modulus_gpa": 52.504, "electronic_dielectric_constant": 4.237, "hse06_gap_between_levels_at_gamma_ev": 2.036, "failures": [], "structure_from_the_learned_potential": {"cubic_cell_side_angstrom": 10.671, "positions_angstrom": {"O": [[1.654, 9.697, 7.574], [5.242, 10.305, 0.737], [0.892, 2.87, 5.025], [10.531, 7.419, 6.193], [5.834, 8.122, 4.229], [4.732, 6.029, 2.85], [9.614, 4.999, 0.553], [3.86, 10.102, 8.968], [9.496, 5.001, 6.251], [10.337, 7.679, 1.828], [1.719, 3.215, 0.136], [0.606, 9.169, 3.711], [8.705, 0.437, 3.488], [2.201, 6.457, 3.872], [6.929, 1.31, 8.657], [1.804, 5.097, 6.372], [6.109, 2.577, 4.421], [6.842, 3.849, 9.881], [9.108, 4.129, 8.609], [7.022, 4.107, 7.01], [5.11, 9.84, 6.334], [7.582, 5.858, 3.746], [3.296, 0.634, 4.328], [3.183, 7.608, 9.039], [0.947, 5.478, 9.155], [3.347, 3.513, 4.62], [0.485, 1.331, 2.982], [4.112, 3.364, 2.101], [4.632, 7.325, 6.684], [6.288, 6.387, 8.948], [1.799, 2.414, 7.867], [4.597, 2.217, 9.83], [8.246, 9.307, 7.288], [2.66, 8.412, 5.644], [1.885, 6.431, 0.984], [7.133, 0.353, 5.56], [5.616, 0.315, 3.271], [10.119, 5.611, 3.714], [7.427, 8.93, 1.973], [9.558, 0.344, 8.753], [6.905, 1.669, 0.934], [4.199, 4.992, 10.66], [9.009, 2.401, 6.426], [10.626, 0.292, 5.906], [9.84, 2.327, 0.177], [2.679, 1.158, 1.712], [4.181, 4.616, 7.835], [2.341, 9.285, 1.073], [0.314, 8.474, 9.653], [3.487, 8.533, 3.1], [7.353, 6.986, 6.31], [1.517, 3.953, 2.719], [9.055, 7.022, 9.313], [6.66, 3.862, 2.238], [4.544, 2.083, 6.791], [7.498, 6.095, 1.17], [9.873, 10.3, 0.985], [7.302, 9.472, 10.02], [5.005, 5.387, 5.283], [5.541, 7.841, 0.825], [8.808, 3.01, 3.391], [8.612, 8.487, 4.4], [1.467, 0.591, 9.901]], "Si": [[6.445, 9.205, 0.669], [8.651, 3.862, 7.07]], "Sn": [[3.893, 10.33, 2.312], [9.414, 9.322, 2.653], [1.131, 4.866, 4.495], [8.675, 4.779, 2.348], [0.791, 9.148, 5.726], [9.917, 1.713, 4.613], [2.274, 2.154, 3.471], [9.095, 9.058, 9.105], [2.648, 4.618, 1.203], [1.627, 7.865, 2.413], [5.544, 3.291, 0.568], [2.085, 9.333, 9.769], [0.534, 1.123, 0.948], [8.946, 6.61, 5.111], [3.641, 8.925, 7.349], [6.439, 7.107, 2.556], [7.929, 5.511, 9.895], [6.992, 8.985, 5.74], [4.013, 7.189, 4.626], [2.999, 3.415, 6.651], [5.162, 0.915, 5.257], [7.204, 1.68, 2.895], [5.852, 5.792, 7.082], [5.174, 4.202, 3.697]], "Zn": [[8.283, 1.57, 10.073], [2.734, 2.08, 9.566], [0.594, 0.837, 7.87], [5.817, 2.868, 8.194], [2.801, 5.645, 8.783], [5.434, 0.41, 9.509], [4.762, 6.802, 10.104], [0.237, 5.98, 7.483], [0.041, 6.742, 10.666], [0.021, 3.834, 9.929], [8.158, 0.669, 7.26]]}}, "structure_relaxed_by_dft": {"cubic_cell_side_angstrom": 10.653, "positions_angstrom": {"O": [[1.62, 9.661, 7.589], [5.23, 10.271, 0.72], [0.926, 2.9, 5.04], [10.497, 7.416, 6.175], [5.815, 8.096, 4.216], [4.677, 5.99, 2.856], [9.608, 5.011, 0.536], [3.851, 10.068, 8.969], [9.461, 5.023, 6.269], [10.319, 7.625, 1.833], [1.75, 3.254, 0.15], [0.595, 9.161, 3.698], [8.748, 0.424, 3.474], [2.161, 6.497, 3.939], [6.925, 1.291, 8.632], [1.924, 5.101, 6.412], [6.13, 2.555, 4.428], [6.897, 3.785, 9.895], [9.104, 4.088, 8.597], [7.007, 4.092, 7.011], [5.13, 9.804, 6.336], [7.556, 5.837, 3.723], [3.293, 0.649, 4.3], [3.124, 7.582, 8.991], [0.882, 5.518, 9.128], [3.41, 3.476, 4.648], [0.536, 1.375, 2.977], [4.122, 3.269, 2.166], [4.537, 7.272, 6.703], [6.252, 6.351, 8.956], [1.814, 2.392, 7.866], [4.608, 2.202, 9.83], [8.283, 9.302, 7.232], [2.681, 8.504, 5.603], [1.96, 6.444, 0.997], [7.134, 0.351, 5.507], [5.611, 0.293, 3.255], [10.102, 5.584, 3.729], [7.397, 8.885, 1.951], [9.541, 0.363, 8.752], [6.917, 1.647, 0.964], [4.355, 4.944, 0.136], [8.995, 2.397, 6.386], [10.637, 0.314, 5.894], [9.832, 2.346, 0.214], [2.684, 1.15, 1.671], [4.188, 4.591, 7.848], [2.293, 9.273, 1.064], [0.262, 8.414, 9.644], [3.503, 8.509, 3.07], [7.318, 6.98, 6.3], [1.588, 4.028, 2.763], [8.996, 6.963, 9.069], [6.665, 3.878, 2.241], [4.555, 2.02, 6.805], [7.51, 6.12, 1.152], [9.853, 10.261, 0.974], [7.27, 9.369, 9.971], [5.034, 5.393, 5.272], [5.483, 7.793, 0.8], [8.814, 3.002, 3.382], [8.587, 8.455, 4.365], [1.457, 0.593, 9.885]], "Si": [[6.408, 9.145, 0.648], [8.635, 3.844, 7.055]], "Sn": [[3.884, 10.309, 2.291], [9.389, 9.277, 2.632], [1.131, 4.893, 4.574], [8.673, 4.768, 2.336], [0.78, 9.139, 5.715], [9.951, 1.73, 4.592], [2.345, 2.207, 3.413], [9.065, 9.064, 9.073], [2.716, 4.631, 1.211], [1.63, 7.855, 2.422], [5.558, 3.26, 0.596], [2.042, 9.308, 9.742], [0.525, 1.107, 0.952], [8.907, 6.589, 5.089], [3.632, 8.935, 7.338], [6.381, 7.069, 2.531], [7.902, 5.497, 9.882], [7.001, 8.972, 5.703], [3.998, 7.186, 4.629], [3.033, 3.363, 6.653], [5.156, 0.896, 5.24], [7.217, 1.633, 2.922], [5.824, 5.776, 7.087], [5.194, 4.181, 3.717]], "Zn": [[8.261, 1.65, 10.042], [2.741, 2.089, 9.578], [0.587, 0.855, 7.858], [5.807, 2.865, 8.201], [2.584, 5.789, 8.29], [5.429, 0.399, 9.474], [4.652, 6.726, 10.057], [10.412, 6.221, 7.761], [0.122, 6.686, 0.044], [0.058, 3.827, 9.897], [8.151, 0.684, 7.224]]}}, "run_times": ["r²SCAN response to a field in our DFT code, 4 runs (98 to 100 atoms): 28 to 32 s each on one H100."]}